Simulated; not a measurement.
{"formula": "Y3Ga2", "space_group": "P4/mbm", "property": "orbital make-up of the electronic states", "method": {"name": "r²SCAN, with Löwdin's projections of the states", "program": "our DFT code", "known_error": "In our tests on 61 crystals, our DFT code and VASP agreed within 0.05 eV on a centre and 1 point on a share nine times in ten, but another choice of orbitals often changes a share by 10 to 60% of itself, and typically moves a centre by 0.1 eV, or by 0.3 for an early metal's d and 0.7 for a metal's p."}, "notes": ["Our DFT code projects the states on free atoms' orbitals, made orthogonal by Löwdin's method, and our own script averages over energy, so counts and shares are approximate.", "A shell's centre is the mean energy of the middle 80% of its filled states, over all its element's atoms, and its marks are the means around their 10% and 90% points. Its count includes its share of the bonds, so a formally empty shell has one too.", "Energies are from the Fermi level, and states are counted down to −17 eV. A shell may have gaps between its marks, so its centre is a mean and needn't be a level. Weight in a distant band can pull a mark far out, and the centre too.", "Densities of states are of both spins, and are converged to about 5%, except beside narrow peaks and in dips. Those at the Fermi level are averaged over about 0.1 eV, so beside a steep edge they take in its tail.", "The rest of the states lies in shells that aren't named, such as most elements' outer s, or in no orbital, as between the atoms. Most metals' empty p shells aren't projected on, so their neighbours' counts and shares take in part of that weight.", "The d shell of Y is wide enough to take in part of the neighbours' states, so its weight in the filled states and at the Fermi level can be too high."], "caution": "The crystal's structure or ground state is in some doubt; see the notes after the results.", "values": {"filled_shells": {"Y 4d": {"electrons_per_atom": 1.9, "centre_eV": -1.25, "lower_mark_eV": -4.8, "upper_mark_eV": -0.2}, "Ga 4s": {"electrons_per_atom": 1.1, "centre_eV": -6.07, "lower_mark_eV": -7.5, "upper_mark_eV": -3.7}, "Ga 4p": {"electrons_per_atom": 2.5, "centre_eV": -1.48, "lower_mark_eV": -4.2, "upper_mark_eV": -0.3}}, "states_at_the_fermi_level_per_eV_per_atom": 0.77, "mean_states_per_eV_per_atom_in_ranges_from_the_fermi_level": {"−1.5 to 0 eV": 0.96, "−0.3 to 0 eV": 1.32, "0 to 0.3 eV": 0.51, "0 to 1.5 eV": 0.79}, "shares_at_the_fermi_level_percent": {"Y 4d": 66, "Ga 4p": 27, "the rest": 7}, "states_at_the_fermi_level_per_eV_per_atom_of_its_element": {"Y 4d": 0.85, "Ga 4s": 0.01, "Ga 4p": 0.51}}, "structure": {"cell": {"a": 7.697, "c": 4.287}, "sites": [["Y", "2a", 0, 0, 0], ["Y", "4h", 0.1752, 0.6752, 0.5], ["Ga", "4g", 0.3814, 0.8814, 0]], "relaxed_in": "r²SCAN", "starting_structure": "a calculated one from the Alexandria database"}, "ground_state": {"method": "r²SCAN", "program": "our DFT code", "energy_above_hull_meV_per_atom": 30, "magnetic_order": "none"}, "notes_on_the_results": {"notes": ["Within 1.5 eV of the Fermi level the density of states, per eV and atom and averaged over about 0.1 eV, is highest (1.44) at −0.20 eV. It stays above half of that from −1.03 to +0.03 eV. Within 1.5 eV of the Fermi level it is lowest (0.41) at +0.30 eV.", "The remaining notes are on the crystal's structure and ground state.", "The crystal lies 30 meV per atom above another structure of this formula, one from the Materials Project in space group I4/mcm."]}, "run_times": {"this_property": ["Our DFT code, r²SCAN single point with density of states (10 atoms, 200 k-points, 1,215-point k-mesh for the density of states): 12 s on 16 vCPUs (AMD EPYC)."]}}